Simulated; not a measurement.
{"formula": "ZrV2F8", "space_group": "C2/m", "property": "magnetic ordering temperature, exchange couplings and magnons", "method": {"name": "r²SCAN+U (U = 1 eV on V) fit to collinear orders' energies, with a classical Monte Carlo", "program": "The DFT code and UppASD 6.0.2", "known_error": "On oxides and fluorides with a U it was mostly too low, and came within a quarter of the measured ordering temperature for 7 of 9 in our first test but only 1 of 11 in a second, where it gave 0.1 to 2 times the measured one, and it was far too high for a ferromagnetic iodide."}, "notes": ["The couplings are from the energies of collinear orders, with the relaxed crystal held. 16 runs were made, in cells of up to 22 atoms. The k-meshes have 32 to 72 points.", "The magnons are from linear spin-wave theory without anisotropy.", "The Curie–Weiss temperature is much rougher than an ordering temperature, and can have the wrong sign where couplings compete.", "A coupling's neighbours are the number of such pairs that an atom of its first site has, on average.", "With the same couplings, quantum spins S would have mean-field and Curie–Weiss temperatures (S + 1)/S times as large as these classical ones.", "With a U the couplings and magnons may still be too strong. Classical spins order too low, which can hide that in the temperature.", "The remaining notes are on the crystal's structure and ground state.", "In our tests on five chlorides and bromides, the gap in r²SCAN with a U was up to 1.5 eV too narrow. We have tested no fluoride, whose gap may be several eV too narrow.", "r²SCAN+U can choose the wrong magnetic order, or give one to a crystal that really has none."], "structure": {"cell": {"a": 9.598, "b": 7.115, "c": 4.283, "beta": 93.9}, "sites": [["Zr", "2a", 0, 0, 0], ["V", "4i", 0.3824, 0, 0.737], ["F", "4i", 0.1679, 0, 0.7445], ["F", "4i", 0.4003, 0, 0.2404], ["F", "8j", 0.099, 0.2093, 0.2457]], "relaxed_in": "r²SCAN+U (U = 1 eV on V)", "starting_structure": "a calculated one from the Alexandria database"}, "values": {"neel_temperature_K": 12, "mean_field_temperature_K": 116, "curie_weiss_temperature_K": -144, "model_keeps_the_order": true, "magnon_bandwidth_meV": 17, "fastest_magnon_speed_km_per_s": 5.2, "slowest_magnon_speed_km_per_s": 1.1, "mean_spins_with_what_they_induce_μB": {"V": 3.0}, "chief_couplings": [{"pair": "V–V", "distance_Å": 3.08, "neighbours": 1, "spins": "opposed", "J_meV": -20.8}, {"pair": "V–V", "distance_Å": 3.14, "neighbours": 1, "spins": "opposed", "J_meV": -12.5}, {"pair": "V–V", "distance_Å": 4.28, "neighbours": 2, "spins": "parallel", "J_meV": -1.8}, {"pair": "V–V", "distance_Å": 5.0, "neighbours": 2, "spins": "opposed", "J_meV": -0.15}]}, "ground_state": {"method": "r²SCAN+U", "program": "dft", "energy_above_hull_meV_per_atom": 60, "magnetic_order": "antiferromagnetic"}, "notes_on_the_results": {"notes": ["They are fitted to E = −Σ J e·e over pairs of unit vectors, so a positive J favours parallel spins. There are 7 couplings, out to 7.1 Å, which take in those of longer bonds. Of the couplings, 3 are too small to tell from none, and taken as none. The fit has no separate term for 2 bonds within that reach, the shortest at 6.77 Å, so their couplings are either missing or taken in by others. The fit misses the energies by 0.16 meV per spin, where those energies span 34 meV per spin.", "All of one atom's couplings add up to: V +30.1 meV. In such a sum each counts as positive where it favours this order. In the model, parallel spins lie 34 meV per spin above this order, with the structure held.", "In the model this order is stable against every small turn, so no spiral, canting or other order lies lower."]}, "run_times": {"this_property": ["r²SCAN+U single point, 11 runs (spin-polarised): from 14 s (11 atoms, 72 k-points) to 29 s (22 atoms, 32 k-points) on 4 vCPUs (AMD EPYC), summing to 4.3 min.", "r²SCAN+U single point, 5 runs (22 atoms, spin-polarised): from 10 s (32 k-points) to 11 s (36 k-points) on 16 vCPUs (AMD EPYC), summing to 52 s.", "UppASD, classical Heisenberg Monte Carlo temperature scan with the model's ground state and spin waves (2 spins and 6 couplings per cell, supercells of some thousands of spins): 20 s on 16 vCPUs (AMD EPYC).", "Together these used 36 vCPU-minutes."]}}